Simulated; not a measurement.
{"formula": "NpC", "space_group": "R-3m", "property": "Mössbauer parameters", "of": {"nucleus": "237Np"}, "method": {"name": "r²SCAN", "program": "dft", "known_error": "In our tests its isomer shifts missed 6 measured ones by 6 mm/s on average, of a range of 92."}, "notes": ["The parameters are for atoms at rest. They are calculated with harder PAW data than usual. Velocities are for the γ ray of 59.54 keV. The coupling is eQVzz, for the ground level's tabulated quadrupole moment Q of +3886 mb (Stone, IAEA, INDC(NDS)-0833, 2021).", "The isomer shift is against NpAl₂, from the density at the nucleus by a straight line that is fitted to the measured shifts of 6 sites. So few sites, of which only one is in a metal, make the known error itself unsure. The one of Np(VI) was missed by 16 mm/s when it was left out of the fit. We haven't compared this nucleus's calculated couplings with measured ones.", "Spin–orbit coupling is left out, which can move the gradients at and beside Np. In our tests it moved some heavy elements' by next to nothing, and Bi's in Bi₂Se₃ by over half.", "The gradients are those of the magnetic state, whose order, uneven filling of the orbitals or slight distortion can give a site a gradient or an asymmetry that the structure's symmetry forbids.", "The remaining notes are on the crystal's structure and ground state.", "A partly filled 5f shell has several states in r²SCAN, and a calculation can end in one that is up to 0.1 eV per atom above the lowest, with another gap and another ranking of the magnetic orders. In our tests, r²SCAN's volumes for metals with moments on uranium, plutonium or americium ran from 6% too small to 15% too large. An order of the 5f electrons can distort a crystal far more here than it really does: in our tests it strained a cubic one by 3.5%.", "The ground state's moments on neptunium are the spins alone, without the orbital moments that spin–orbit coupling brings. The real moments on neptunium, and their order, may be quite different, and in many such metals they vanish.", "DFT can miss strong correlation in the 5f bands of neptunium, so the real states at the Fermi level may be quite different.", "r²SCAN can give a metal moments that are too large, or that the real one lacks, and can choose the wrong order."], "caution": "The crystal's structure or ground state is in some doubt; see the notes after the results.", "values": {"sites": {"Np": {"isomer_shift_mm_per_s": -19, "quadrupole_coupling_mm_per_s": null}}}, "structure": {"cell": {"a": 3.494, "c": 9.084}, "sites": [["Np", "3a", 0, 0, 0], ["C", "3b", 0, 0, 0.5]], "relaxed_in": "r²SCAN", "starting_structure": "a calculated one from the Materials Project"}, "ground_state": {"method": "r²SCAN", "program": "dft", "energy_above_hull_meV_per_atom": 116, "magnetic_order": "ferromagnetic", "kind_of_order_is_decided_in_this_method": false}, "notes_on_the_results": {"notes": ["At Np the calculation gives a quadrupole coupling eQVzz of −17.42 mm/s, from Vzz = −8.90 along c and η = 0, with Vzz in 10²¹ V/m².", "No quadrupole coupling is given as a value, since the f shell may be partly filled, and this calculation can't be relied on for which of its orbitals are filled.", "No hyperfine field is given, since at Np it usually comes mostly from the 5f electrons' orbital moment, which needs spin–orbit coupling.", "The remaining notes are on the crystal's structure and ground state.", "The crystal's relaxation began in space group Fm-3m with 2 atoms in the primitive cell, and didn't keep that symmetry.", "The magnetic order is undecided, since an order that lay near or below parallel spins in rougher runs has no final run on this structure.", "Spin–orbit coupling takes the ground state's density of states at the Fermi level from 0.67 to 0.88 per eV per atom. So large a change may come from a sharp peak, and is then unreliable."]}, "run_times": {"this_property": ["r²SCAN single point with electric field gradients, 2 runs (8 atoms, spin-polarised, 800 eV cutoff): 95 s (1,600 k-points) and 3.1 min (3,456 k-points) on 16 vCPUs (AMD EPYC)."]}}